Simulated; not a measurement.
{"formula": "RbBeP", "space_group": "C2/m", "property": "spin–orbit splittings at the band edges", "method": {"name": "r²SCAN with spin–orbit coupling", "program": "dft", "known_error": "In our tests on 11 semiconductors with no atom heavier than tellurium, r²SCAN's split-off energies were typically 5% under the measured ones (in Carrier and Wei, arXiv:cond-mat/0403409), while its gaps are usually too narrow, and its spin splittings have had only one test against measurement (Sakano et al., arXiv:1205.3005)."}, "notes": ["The bands, and so the gap, were made self-consistent with spin–orbit coupling, with no atom moved.", "The crystal has an inversion, which with time reversal keeps every level twofold, so no band's spins are split.", "Coordinates of k are in the reciprocal axes of the conventional cell.", "The remaining notes are on the crystal's structure and ground state.", "The gap in r²SCAN+rVV10 is typically 20 to 30% too narrow, by our tests."], "structure": {"cell": {"a": 13.14, "b": 3.727, "c": 6.168, "beta": 105.83}, "sites": [["Rb", "4i", 0.0887, 0, 0.3107], ["Be", "4i", 0.2152, 0, 0.9174], ["P", "4i", 0.3567, 0, 0.1931]], "relaxed_in": "r²SCAN+rVV10", "starting_structure": "a calculated one from the Alexandria database"}, "values": {"r²SCAN_gap_without_the_coupling_eV": 2.3, "r²SCAN_gap_with_the_coupling_eV": 2.3, "valence_top_at": "near k = (0.56, 0, −0.06)", "conduction_bottom_at": "near k = (0.28, 0.47, 0.2)", "valence_spin_splitting_meV": 0, "valence_spin_splitting_coefficient_α_eV_Å": 0, "conduction_spin_splitting_meV": 0, "conduction_spin_splitting_coefficient_α_eV_Å": 0}, "ground_state": {"method": "r²SCAN+rVV10", "program": "dft", "energy_above_hull_meV_per_atom": 0, "magnetic_order": "none"}, "notes_on_the_results": {"notes": ["Without the coupling, neither edge is a threefold level that lies clear of the other bands, so no split-off energy is given."]}, "run_times": {"this_property": ["r²SCAN single point, 2 runs (6 atoms): 5 s (72 k-points) and 9 s (270 k-points) on 4 vCPUs (Intel Xeon).", "r²SCAN single point with band energies, 3 runs (6 atoms, 72 k-points): from 7 s (bands at 58 k-points) to 12 s (bands at 139 k-points) on 4 vCPUs (Intel Xeon), summing to 27 s.", "r²SCAN+SOC single point with band energies (6 atoms, 72 k-points, with a search for the band edges over many further k-points): 9 s on 16 vCPUs (Intel Xeon).", "Together these used 5.1 vCPU-minutes."]}}